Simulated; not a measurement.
{"formula": "MoRh", "space_group": "P4/mmm", "property": "Bader charges", "method": {"name": "r²SCAN, with Bader's analysis of the density", "program": "our DFT code", "known_error": "In our tests on over 100 crystals, our DFT code's and VASP's mean charges of an element differed by 0.01 e in the median, and by about 0.3 e at most, in perchlorates, where our DFT code's match a calculation with all the electrons."}, "notes": ["A Bader charge is not an oxidation state: in a salt it's usually smaller, and in an alloy it also counts how the atoms share the space.", "Our own script averages the atoms' charges, and gives any maximum of the density on a bond between two like atoms of a non-metal or metalloid to those atoms.", "Electrons between the atoms, as in an electride, count as an atom's unless the density has a maximum there."], "values": {"mean_charges_e": {"Mo": 0.68, "Rh": -0.68}, "mean_basin_volumes_Å3": {"Mo": 13.4, "Rh": 15.5}}, "structure": {"cell": {"a": 2.728, "c": 3.894}, "sites": [["Mo", "1a", 0, 0, 0], ["Rh", "1d", 0.5, 0.5, 0.5]], "relaxed_in": "r²SCAN", "starting_structure": "a calculated one from the Alexandria database"}, "ground_state": {"method": "r²SCAN", "program": "our DFT code", "energy_above_hull_meV_per_atom": 9, "magnetic_order": "none"}, "notes_on_the_results": {"notes": ["The remaining notes are on the crystal's structure and ground state.", "Another structure of this formula, one from the Materials Project in space group Pmma, lies 8 meV per atom below the crystal."]}, "run_times": {"this_property": ["Our DFT code, r²SCAN single point with Bader charges (2 atoms, 6,936 k-points): 14 s on 4 vCPUs (Intel Xeon)."]}}